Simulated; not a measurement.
{"formula": "Cu3VTe2S2", "space_group": "Cmm2", "property": "effective masses", "method": {"name": "r²SCAN without spin–orbit coupling or phonons, as the bare bands' conductivity masses, averaged over each edge's carriers at 300 K", "program": "The DFT code and BoltzTraP2 26.3.1"}, "notes": ["A carrier's mass is the harmonic mean over directions.", "The distance to the next band is the least at one k-point, among the states within 0.1 eV of the edge.", "Spin–orbit coupling on its heavy atoms can change the masses markedly.", "Coordinates of k are in the reciprocal axes of the conventional cell.", "The remaining notes are on the crystal's structure and ground state.", "r²SCAN puts Cu's and Ag's filled d levels too high, so such a compound's gap is typically 0.6 to 1.1 eV too narrow, and can close."], "caution": "Some of these results are doubtful; see the notes after them.", "structure": {"cell": {"a": 7.799, "b": 8.202, "c": 5.62}, "sites": [["Cu", "2a", 0, 0, 0], ["Cu", "4c", 0.25, 0.25, 0.4624], ["V", "2a", 0, 0, 0.4808], ["Te", "4d", 0.2679, 0, 0.7401], ["S", "4e", 0, 0.2193, 0.2539]], "relaxed_in": "r²SCAN", "starting_structure": "a calculated one, made by putting other elements into a structure from the Materials Project or the Crystallography Open Database and relaxing it with the learned potential PET-OMat"}, "values": {"electron_mass_mₑ": 1.9, "electron_masses_by_direction_mₑ": {"along a": 1.3, "along b": 2.1, "along c": 3.2}, "electron_density_of_states_mass_mₑ": 2.2, "effective_density_of_conduction_states_at_300_K_per_cm3": 8.1e+19, "conduction_bottom_at": "zone-boundary point k = (0, 0, 0.5)", "distance_to_the_next_conduction_band_eV": 0.09, "hole_mass_mₑ": 0.53, "hole_masses_by_direction_mₑ": {"along a": 0.37, "along c": 0.59, "along b": 0.79}, "hole_density_of_states_mass_mₑ": 0.55, "effective_density_of_valence_states_at_300_K_per_cm3": 1e+19, "valence_top_at": "zone-boundary point k = (0, 1, 0.5)", "distance_to_the_next_valence_band_eV": 0.01}, "ground_state": {"method": "r²SCAN", "program": "dft", "energy_above_hull_meV_per_atom": 5, "magnetic_order": "none"}, "notes_on_the_results": {"notes": ["HSE06 puts the conduction bottom at zone-boundary point k = (0.5, 0.5, 0.5), so the electrons' masses may differ from these.", "The gap of these bands, 0.69 eV, is well under HSE06's with spin–orbit coupling, 1.20, so their edges may be other states than the real ones, or have other shapes."], "on_the_method": {"known_error": "These bands' gap is far from HSE06's, which our tests don't cover, and a light band's mass can then be off by a factor of two or more."}}, "run_times": {"this_property": ["r²SCAN single point with band energies, 2 runs (8 atoms, 128 k-points): 24 s (bands at 74 k-points) and 26 s (bands at 58 k-points) on 4 vCPUs (AMD EPYC).", "r²SCAN single point with band energies, 4 runs (8 atoms, 128 k-points): from 13 s (bands at 250 k-points) to 22 s (bands at 291 k-points) on 16 vCPUs (AMD EPYC), summing to 69 s.", "BoltzTraP2, band interpolation and Boltzmann transport (8 atoms, 6 bands, 633 irreducible k-points): 28 s on 4 vCPUs (AMD EPYC).", "Together these used 24 vCPU-minutes."]}}